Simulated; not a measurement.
{"material": "PbTiO₃/KTa₀.₇₅Nb₀.₂₅O₃ on PbTiO₃(001)", "family": "junctions of perovskite oxides", "design": {"substrate": "PbTiO3", "face": "001", "first": "PbTiO3", "second": "KTa0.75Nb0.25O3"}, "junction": "PbTiO₃/KTa₀.₇₅Nb₀.₂₅O₃ on PbTiO₃(001)", "structure": "perovskite", "substrate": "PbTiO₃", "face": "(001)", "method": {"program": "dft", "version": "0.2.0 for most permittivities and relaxations of superlattices", "settings": "PAW at 520 eV. Each layer is relaxed in r²SCAN as a strained bulk crystal. Its band edges are those of a dielectric-dependent hybrid, which is PBE0 with its share of exact exchange set once to the inverse of the layer's electronic permittivity in r²SCAN. r²SCAN adds the shifts from a finer k-mesh and from spin–orbit coupling. The potentials at the atoms of an r²SCAN superlattice line up the two layers, whose middles are held while the interfaces relax, and the barriers are the mean of its two interfaces'."}, "check_against_measurements": {"summary": "The barrier for holes was compared with five measured junctions (Schafranek et al., 2011; Treske et al., 2015; Baniecki et al., 2017; Kim et al., 2019; Hoffmann et al., 2026), which are too few for a verdict. Two of the five are photoemission values that their authors think 0.3 and 0.4 eV too small, and two more junctions were left out since laboratories disagree. Its mean error was 0.58 eV in a value, more than the measured values' mean size of 0.34 eV, and 0.43 eV in a change between two junctions, which beats predicting no change (0.73 eV) only through one of the five. Two barriers calculated as 1.1 eV were measured as 0.16 and 0.30 eV, and one calculated as −0.54 eV as 0.15 eV. HSE06, which hadn't been chosen beforehand, did better on the same five, with 0.37 eV in a value and 0.16 eV in a change. The barrier for electrons did worse than predicting no change, with a mean error of 1.2 eV on six junctions, whose values were derived from valence offsets and gaps, or from tunnelling fits that their authors call underestimates (Kim et al., 2017 and 2019; Cho et al., 2021). Alloys and the gaps are unchecked.", "properties": {"barrier for holes": {"bar": "missed, with too few cases, an error in a change of 0.43 eV, against a bar of 0.35 and 0.73 for predicting no change, and an error in a value of 0.58 eV, against a bar of 0.17", "least_change_taken_as_resolved": "0.75 eV"}}, "failed": {"barrier for electrons": "an error in a change of 0.83 eV, against a bar of 0.13 and 0.27 for predicting no change"}}, "warnings": "An alloy is one small ordered cell, the interfaces are undoped, and the atoms don't vibrate. Whether a layer could be grown, or would relax its strain, separate or take another structure, is untested. Each bulk layer keeps a centre of inversion, so a ferroelectric is calculated unpolarised. The superlattice's free planes can polarise. In five junctions with a titanate, barring their moves in the plane changed the r²SCAN line-up by up to 0.05 eV. Relaxed in the DFT code's r²SCAN, eleven alloys' lattice constants lay from 0.1% below to 0.8% above the interpolated ones, so an alloy's strains can be out by that much. Two B cations in equal amounts are in rock-salt order, whose gap may be far from a random alloy's. The layers share an AO plane at one interface and a BO₂ plane at the other, and the barriers are the mean of the two. Those planes leave no charge even where the cations' valences differ, so any electron gas is left out.", "definitions": "The barrier for electrons is the second layer's conduction edge less the first's, and that for holes is the first's valence edge less the second's. Of the four methods, the last is the result, and the only one that the check against measurements speaks of. The substrate only sets the lattice in the plane. Strain is positive under tension, against a lattice that in an alloy is interpolated linearly between calculated ones.", "barriers_from_the_first_layer_into_the_second_eV": {"r²SCAN": {"electrons": -0.169, "holes": 0.656}, "HSE06": {"electrons": -0.363, "holes": 0.962}, "dielectric-dependent hybrid": {"electrons": -0.103, "holes": 1.179}, "that hybrid with spin–orbit coupling": {"electrons": -0.115, "holes": 1.172}}, "calculated_alignment": "staggered (type II)", "layers": [{"material": "PbTiO₃", "is_an_ordered_model_of_an_alloy": false, "strains_along_the_cell_vectors_in_the_plane_percent": [0.0, 0.0], "principal_strains_in_the_plane_percent": [-0.0, -0.0], "strain_along_the_growth_percent": -0.04, "mean_bonds_A": {"Ti–O": 1.969}, "mean_B_O_B_angles_degrees": {"in the plane": 175.1, "across the plane": 173.2}, "electronic_permittivity_r2scan": 7.59, "share_of_exact_exchange": 0.132, "orbitals_of_the_edges_r2scan": {"valence": {"O 2p": 0.735, "Pb 6s": 0.264}, "conduction": {"Ti 3d": 0.999}}, "gap_eV": {"r²SCAN": 1.869, "HSE06": 2.681, "dielectric-dependent hybrid": 2.5, "that hybrid with spin–orbit coupling": 2.467}, "structure_before_relaxing_A": {"symbols": ["O", "O", "O", "O", "O", "O", "O", "O", "O", "O", "O", "O", "Ti", "Ti", "Ti", "Ti", "Pb", "Pb", "Pb", "Pb"], "cell": [[5.564, 0.0, 0.0], [0.0, 5.564, 0.0], [0.0, 0.0, 7.869]], "positions": [[1.2519, 1.5301, -0.196717], [4.0339, 1.2519, 0.196717], [1.5301, 4.3121, -0.196717], [4.3121, 4.0339, 0.196717], [0.278211, 0.0, 1.96725], [2.503789, 2.782, 1.96725], [1.2519, 1.5301, 4.131217], [4.0339, 1.2519, 3.737783], [1.5301, 4.3121, 4.131217], [4.3121, 4.0339, 3.737783], [-0.278211, 0.0, 5.90175], [3.060211, 2.782, 5.90175], [0.0, 0.0, 0.0], [2.782, 2.782, 0.0], [0.0, 0.0, 3.9345], [2.782, 2.782, 3.9345], [2.782, 0.0, 1.96725], [0.0, 2.782, 1.96725], [2.782, 0.0, 5.90175], [0.0, 2.782, 5.90175]]}, "structure_after_relaxing_A": {"symbols": ["O", "O", "O", "O", "O", "O", "O", "O", "O", "O", "O", "O", "Ti", "Ti", "Ti", "Ti", "Pb", "Pb", "Pb", "Pb"], "cell": [[5.564, 0.0, 0.0], [0.0, 5.564, 0.0], [0.0, 0.0, 7.865504]], "positions": [[1.386644, 1.395378, 7.780727], [4.168644, 1.386622, 0.084777], [1.395356, 4.177378, 7.780727], [4.177356, 4.168622, 0.084777], [0.11745, 0.000307, 1.966376], [2.66455, 2.782307, 1.966376], [1.386644, 1.395378, 4.017528], [4.168644, 1.386622, 3.847975], [1.395356, 4.177378, 4.017528], [4.177356, 4.168622, 3.847975], [5.44655, -0.000307, 5.899128], [2.89945, 2.781693, 5.899128], [-0.0, 0.0, 0.0], [2.782, 2.782, 0.0], [-0.0, 0.0, 3.932752], [2.782, 2.782, 3.932752], [2.786169, -0.000458, 1.966376], [-0.004169, 2.781542, 1.966376], [2.777831, 0.000458, 5.899128], [0.004169, 2.782458, 5.899128]]}}, {"material": "KTa₀.₇₅Nb₀.₂₅O₃", "is_an_ordered_model_of_an_alloy": true, "strains_along_the_cell_vectors_in_the_plane_percent": [-1.43, -1.43], "principal_strains_in_the_plane_percent": [-1.43, -1.43], "strain_along_the_growth_percent": 0.55, "mean_bonds_A": {"Ta–O": 1.98, "Nb–O": 1.981}, "mean_B_O_B_angles_degrees": {"in the plane": 180.0, "across the plane": 180.0}, "electronic_permittivity_r2scan": 5.06, "share_of_exact_exchange": 0.198, "orbitals_of_the_edges_r2scan": {"valence": {"O 2p": 1.0}, "conduction": {"Ta 5d": 0.444, "Nb 4d": 0.551}}, "gap_eV": {"r²SCAN": 2.355, "HSE06": 3.28, "dielectric-dependent hybrid": 3.577, "that hybrid with spin–orbit coupling": 3.524}, "structure_before_relaxing_A": {"symbols": ["O", "O", "O", "O", "O", "O", "O", "O", "O", "O", "O", "O", "Ta", "Ta", "Ta", "Nb", "K", "K", "K", "K"], "cell": [[5.564, 0.0, 0.0], [0.0, 5.564, 0.0], [0.0, 0.0, 8.052528]], "positions": [[1.2519, 1.5301, -0.201319], [4.0339, 1.2519, 0.201319], [1.5301, 4.3121, -0.201319], [4.3121, 4.0339, 0.201319], [0.278192, 0.0, 2.013132], [2.503808, 2.782, 2.013132], [1.2519, 1.5301, 4.227583], [4.0339, 1.2519, 3.824945], [1.5301, 4.3121, 4.227583], [4.3121, 4.0339, 3.824945], [-0.278192, 0.0, 6.039396], [3.060192, 2.782, 6.039396], [0.0, 0.0, 0.0], [2.782, 2.782, 0.0], [0.0, 0.0, 4.026264], [2.782, 2.782, 4.026264], [2.782, 0.0, 2.013132], [0.0, 2.782, 2.013132], [2.782, 0.0, 6.039396], [0.0, 2.782, 6.039396]]}, "structure_after_relaxing_A": {"symbols": ["O", "O", "O", "O", "O", "O", "O", "O", "O", "O", "O", "O", "Ta", "Ta", "Ta", "Nb", "K", "K", "K", "K"], "cell": [[5.564, 0.0, 0.0], [0.0, 5.564, 0.0], [9e-06, 1.3e-05, 8.026719]], "positions": [[1.390509, 1.390729, 8.026706], [4.173287, 1.390499, 2.5e-05], [1.390722, 4.173514, 8.026694], [4.1735, 4.173284, 1.3e-05], [2.9e-05, -5e-06, 2.007729], [2.781987, 2.781993, 2.003788], [1.390831, 1.390909, 4.013379], [4.173103, 1.390833, 4.013346], [1.390906, 4.17318, 4.013373], [4.173178, 4.173104, 4.01334], [5.56398, 1.8e-05, 6.018991], [2.782023, 2.78202, 6.022932], [0.0, -0.0, -0.0], [2.782, 2.782, -0.0], [5e-06, 6e-06, 4.01336], [2.782005, 2.782006, 4.01336], [2.782004, 6e-06, 2.009378], [5e-06, 2.782015, 2.009383], [2.782005, 7e-06, 6.017341], [4e-06, 2.781998, 6.017336]]}}], "superlattice": {"thicknesses_A": {"KTa₀.₇₅Nb₀.₂₅O₃": 22.1, "PbTiO₃": 25.6}, "atoms_held": [1, 3, 6, 8, 11, 14, 17, 20, 23, 26, 29, 31, 34, 36, 39, 42, 45, 48, 51, 53, 56, 59, 63, 66, 70, 73, 76, 79, 82, 85, 89, 92, 95, 98, 102, 105, 108, 111, 115, 118], "structure_before_relaxing_A": {"symbols": ["O", "O", "O", "O", "O", "O", "O", "O", "O", "O", "O", "O", "O", "O", "O", "O", "O", "O", "O", "O", "O", "O", "O", "O", "O", "O", "O", "O", "O", "O", "O", "O", "O", "Ta", "Ta", "Ta", "Ta", "Ta", "Ta", "Ta", "Ta", "Nb", "Nb", "Nb", "K", "K", "K", "K", "K", "K", "K", "K", "K", "K", "K", "O", "O", "O", "O", "O", "O", "O", "O", "O", "O", "O", "O", "O", "O", "O", "O", "O", "O", "O", "O", "O", "O", "O", "O", "O", "O", "O", "O", "O", "O", "O", "O", "O", "O", "O", "O", "O", "O", "O", "Ti", "Ti", "Ti", "Ti", "Ti", "Ti", "Ti", "Ti", "Ti", "Ti", "Ti", "Ti", "Ti", "Pb", "Pb", "Pb", "Pb", "Pb", "Pb", "Pb", "Pb", "Pb", "Pb", "Pb", "Pb", "Pb"], "cell": [[5.564, 0.0, 0.0], [0.0, 5.564, 0.0], [2.5e-05, 3.6e-05, 47.636365]], "positions": [[1.390525, 1.390752, 47.636352], [1.390509, 1.390729, 8.026706], [1.390518, 1.390742, 16.053425], [4.173296, 1.390512, 8.026744], [4.173305, 1.390525, 16.053463], [1.390738, 4.173537, 47.63634], [1.390722, 4.173514, 8.026694], [1.390731, 4.173527, 16.053413], [4.173509, 4.173297, 8.026732], [4.173518, 4.17331, 16.053451], [2.9e-05, 5.563995, 2.007729], [3.8e-05, 8e-06, 10.034448], [4.7e-05, 2.1e-05, 18.061167], [2.781987, 2.781993, 2.003788], [2.781996, 2.782006, 10.030507], [2.782005, 2.782019, 18.057226], [1.390831, 1.390909, 4.013379], [1.39084, 1.390922, 12.040098], [1.390849, 1.390935, 20.066817], [4.173103, 1.390833, 4.013346], [4.173112, 1.390846, 12.040065], [4.173121, 1.390859, 20.066784], [1.390906, 4.17318, 4.013373], [1.390915, 4.173193, 12.040092], [1.390924, 4.173206, 20.066811], [4.173178, 4.173104, 4.01334], [4.173187, 4.173117, 12.040059], [4.173196, 4.17313, 20.066778], [5.56398, 1.8e-05, 6.018991], [5.563989, 3.1e-05, 14.04571], [2.782023, 2.78202, 6.022932], [2.782032, 2.782033, 14.049651], [2.782041, 2.782046, 22.07637], [-0.0, 0.0, -0.0], [9e-06, 1.3e-05, 8.026719], [1.8e-05, 2.6e-05, 16.053438], [2.782009, 2.782013, 8.026719], [2.782018, 2.782026, 16.053438], [5e-06, 6e-06, 4.01336], [1.4e-05, 1.9e-05, 12.040079], [2.3e-05, 3.2e-05, 20.066798], [2.782005, 2.782006, 4.01336], [2.782014, 2.782019, 12.040079], [2.782023, 2.782032, 20.066798], [2.782004, 6e-06, 2.009378], [2.782013, 1.9e-05, 10.036097], [2.782022, 3.2e-05, 18.062816], [5e-06, 2.782015, 2.009383], [1.4e-05, 2.782028, 10.036102], [2.3e-05, 2.782041, 18.062821], [2.782005, 7e-06, 6.017341], [2.782014, 2e-05, 14.04406], [4e-06, 2.781998, 6.017336], [1.3e-05, 2.782011, 14.044055], [2.2e-05, 2.782024, 22.070774], [1.386669, 1.395414, 23.955076], [1.386669, 1.395414, 31.82058], [1.386669, 1.395414, 39.686084], [4.168669, 1.386658, 24.12463], [4.168669, 1.386658, 31.990134], [4.168669, 1.386658, 39.855638], [4.168644, 1.386622, 0.084777], [1.395381, 4.177414, 23.955076], [1.395381, 4.177414, 31.82058], [1.395381, 4.177414, 39.686084], [4.177381, 4.168658, 24.12463], [4.177381, 4.168658, 31.990134], [4.177381, 4.168658, 39.855638], [4.177356, 4.168622, 0.084777], [0.117475, 0.000343, 26.006229], [0.117475, 0.000343, 33.871733], [0.117475, 0.000343, 41.737237], [2.664575, 2.782343, 26.006229], [2.664575, 2.782343, 33.871733], [2.664575, 2.782343, 41.737237], [1.386669, 1.395414, 28.057381], [1.386669, 1.395414, 35.922885], [1.386669, 1.395414, 43.788389], [4.168669, 1.386658, 27.887828], [4.168669, 1.386658, 35.753332], [4.168669, 1.386658, 43.618836], [1.395381, 4.177414, 28.057381], [1.395381, 4.177414, 35.922885], [1.395381, 4.177414, 43.788389], [4.177381, 4.168658, 27.887828], [4.177381, 4.168658, 35.753332], [4.177381, 4.168658, 43.618836], [5.446575, 5.563729, 22.073477], [5.446575, 5.563729, 29.938981], [5.446575, 5.563729, 37.804485], [5.446575, 5.563729, 45.669989], [2.899475, 2.781729, 29.938981], [2.899475, 2.781729, 37.804485], [2.899475, 2.781729, 45.669989], [2.5e-05, 3.6e-05, 24.039853], [2.5e-05, 3.6e-05, 31.905357], [2.5e-05, 3.6e-05, 39.770861], [2.782025, 2.782036, 24.039853], [2.782025, 2.782036, 31.905357], [2.782025, 2.782036, 39.770861], [2.782, 2.782, 0.0], [2.5e-05, 3.6e-05, 27.972605], [2.5e-05, 3.6e-05, 35.838109], [2.5e-05, 3.6e-05, 43.703613], [2.782025, 2.782036, 27.972605], [2.782025, 2.782036, 35.838109], [2.782025, 2.782036, 43.703613], [2.786194, 5.563578, 26.006229], [2.786194, 5.563578, 33.871733], [2.786194, 5.563578, 41.737237], [5.559856, 2.781578, 26.006229], [5.559856, 2.781578, 33.871733], [5.559856, 2.781578, 41.737237], [2.777856, 0.000494, 22.073477], [2.777856, 0.000494, 29.938981], [2.777856, 0.000494, 37.804485], [2.777856, 0.000494, 45.669989], [0.004194, 2.782494, 29.938981], [0.004194, 2.782494, 37.804485], [0.004194, 2.782494, 45.669989]]}, "structure_after_relaxing_A": {"symbols": ["O", "O", "O", "O", "O", "O", "O", "O", "O", "O", "O", "O", "O", "O", "O", "O", "O", "O", "O", "O", "O", "O", "O", "O", "O", "O", "O", "O", "O", "O", "O", "O", "O", "Ta", "Ta", "Ta", "Ta", "Ta", "Ta", "Ta", "Ta", "Nb", "Nb", "Nb", "K", "K", "K", "K", "K", "K", "K", "K", "K", "K", "K", "O", "O", "O", "O", "O", "O", "O", "O", "O", "O", "O", "O", "O", "O", "O", "O", "O", "O", "O", "O", "O", "O", "O", "O", "O", "O", "O", "O", "O", "O", "O", "O", "O", "O", "O", "O", "O", "O", "O", "Ti", "Ti", "Ti", "Ti", "Ti", "Ti", "Ti", "Ti", "Ti", "Ti", "Ti", "Ti", "Ti", "Pb", "Pb", "Pb", "Pb", "Pb", "Pb", "Pb", "Pb", "Pb", "Pb", "Pb", "Pb", "Pb"], "cell": [[5.564, 0.0, 0.0], [0.0, 5.564, 0.0], [2.5e-05, 3.6e-05, 47.636365]], "positions": [[1.401641, 1.397851, 47.58731], [1.390509, 1.390729, 8.026706], [1.389913, 1.390939, 16.04984], [4.173296, 1.390512, 8.026744], [4.173371, 1.390176, 16.053075], [1.395272, 4.165418, 47.58721], [1.390722, 4.173514, 8.026694], [1.390638, 4.173946, 16.049768], [4.173509, 4.173297, 8.026732], [4.174156, 4.173173, 16.053084], [0.013202, 5.566042, 2.019524], [3.8e-05, 8e-06, 10.034448], [0.00502, 7.9e-05, 18.057405], [2.768818, 2.784217, 2.007163], [2.781996, 2.782006, 10.030507], [2.776499, 2.782104, 18.052631], [1.389285, 1.39141, 4.019608], [1.39084, 1.390922, 12.040098], [1.393867, 1.387094, 20.073852], [4.174273, 1.390818, 4.010438], [4.173112, 1.390846, 12.040065], [4.168781, 1.386482, 20.055495], [1.390042, 4.176439, 4.019647], [1.390915, 4.173193, 12.040092], [1.394298, 4.17756, 20.073805], [4.17491, 4.175639, 4.010499], [4.173187, 4.173117, 12.040059], [4.169353, 4.177171, 20.055531], [5.561744, 0.00087, 6.021256], [5.563989, 3.1e-05, 14.04571], [2.78387, 2.782799, 6.023189], [2.782032, 2.782033, 14.049651], [2.801132, 2.782199, 22.052173], [-0.003276, 0.003419, 0.055405], [9e-06, 1.3e-05, 8.026719], [0.000521, 8.6e-05, 16.05181], [2.782009, 2.782013, 8.026719], [2.781788, 2.782088, 16.056475], [-0.000322, 0.001508, 4.038427], [1.4e-05, 1.9e-05, 12.040079], [0.001938, 0.000234, 20.064268], [2.780131, 2.783513, 4.002924], [2.782014, 2.782019, 12.040079], [2.786477, 2.782247, 20.072931], [2.781792, 0.002385, 1.995994], [2.782013, 1.9e-05, 10.036097], [2.78263, 0.000147, 18.057725], [-0.0, 2.784373, 1.995991], [1.4e-05, 2.782028, 10.036102], [0.000849, 2.782162, 18.059137], [2.781967, 0.00076, 6.019483], [2.782014, 2e-05, 14.04406], [-0.00042, 2.782803, 6.019481], [1.3e-05, 2.782011, 14.044055], [0.000585, 2.782124, 22.120588], [1.416291, 1.368164, 24.026282], [1.386669, 1.395414, 31.82058], [1.425687, 1.351544, 39.694448], [4.15474, 1.371785, 24.084417], [4.168669, 1.386658, 31.990134], [4.212867, 1.427001, 39.840316], [4.168429, 1.405684, -0.004313], [1.415936, 4.196328, 24.026266], [1.395381, 4.177414, 31.82058], [1.350137, 4.138335, 39.694638], [4.154408, 4.193465, 24.084279], [4.177381, 4.168658, 31.990134], [4.136916, 4.214389, 39.840399], [4.161297, 4.170987, -0.004376], [0.062036, 0.000409, 26.00865], [0.117475, 0.000343, 33.871733], [0.087426, 0.001842, 41.734661], [2.717211, 2.78245, 26.008832], [2.664575, 2.782343, 33.871733], [2.691924, 2.78307, 41.723112], [1.390185, 1.392591, 28.036984], [1.386669, 1.395414, 35.922885], [1.346165, 1.435007, 43.746266], [4.176517, 1.394896, 27.91524], [4.168669, 1.386658, 35.753332], [4.134079, 1.348385, 43.64813], [1.389578, 4.171235, 28.037125], [1.395381, 4.177414, 35.922885], [1.433994, 4.22202, 43.745949], [4.175619, 4.170473, 27.915226], [4.177381, 4.168658, 35.753332], [4.219816, 4.135079, 43.647862], [5.539435, 5.564223, 22.051809], [5.461676, 5.564048, 29.940219], [5.446575, 5.563729, 37.804485], [5.514759, 5.566009, 45.665911], [2.88317, 2.782045, 29.94002], [2.899475, 2.781729, 37.804485], [2.83724, 2.783801, 45.652356], [0.007722, -0.000309, 24.048105], [2.5e-05, 3.6e-05, 31.905357], [-0.002253, 0.000774, 39.752502], [2.7763, 2.7817, 24.056916], [2.782025, 2.782036, 31.905357], [2.787897, 2.782868, 39.788579], [2.787063, 2.785738, 0.092024], [-0.004516, 0.000606, 27.977066], [2.5e-05, 3.6e-05, 35.838109], [0.002126, 0.003123, 43.664986], [2.788274, 2.782622, 27.981036], [2.782025, 2.782036, 35.838109], [2.777144, 2.785513, 43.745193], [2.783633, 5.56408, 26.018221], [2.786194, 5.563578, 33.871733], [2.784966, 5.566658, 41.727086], [5.561246, 2.78197, 26.001772], [5.559856, 2.781578, 33.871733], [5.571366, 2.784001, 41.726982], [2.788657, 0.000102, 22.278062], [2.775309, 0.000626, 29.945666], [2.777856, 0.000494, 37.804485], [2.777644, 0.006101, 45.637808], [0.008002, 2.782655, 29.936425], [0.004194, 2.782494, 37.804485], [-0.009351, 2.787014, 45.637739]]}}, "run_times": ["r²SCAN relaxation of a strained layer in the DFT code, 4 runs (20 atoms): 33 to 79 s each on 16 vCPUs (AMD EPYC).", "r²SCAN bands and permittivity of a strained layer in the DFT code, 2 runs (20 atoms): 42 to 102 s each on 16 vCPUs (AMD EPYC, Intel Xeon).", "r²SCAN, HSE06, dielectric-dependent hybrid and spin–orbit levels of a strained layer in the DFT code, 2 runs (20 atoms): 86 to 115 s each on 16 vCPUs (AMD EPYC).", "r²SCAN relaxation of the superlattice (120 atoms): 186 s on 16 vCPUs (AMD EPYC)."]}